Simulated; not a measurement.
{"formula": "KYbW2O8", "space_group": "C2/c", "property": "a calculation that gave no result", "of": "the electronic and static permittivities, Born charges and optical vibrations at Γ", "method": {"name": "the dielectric response, starting from the crystal as relaxed in r²SCAN", "program": "our DFT code", "in_general": "Perturbation theory gives the electronic permittivity and, except in most magnets, the Born charges. Where it can't take the ground state's functional, another stands in. Harmonic vibrations give the ions' part. Against measurements, r²SCAN's electronic permittivity was typically 5% off (HSE06's 2%), at worst 31% high or 66% low, and the top frequency 3%. Across 120 crystals, r²SCAN's static permittivity was typically 4% off below 20, and 21% above. Our DFT code gives the electrons' response and force constants. A repeat uses VASP. Our own scripts take slopes where runs give only forces or Berry phases, impose symmetry and sum rules, find the modes, and apply Gonze and Lee's formulas."}, "notes": ["Its times may leave out other runs that it had begun."], "structure": {"cell": {"a": 10.636, "b": 10.266, "c": 7.495, "beta": 130.81}, "sites": [["K", "4e", 0, 0.201, 0.25], ["Yb", "4e", 0, 0.7729, 0.25], ["W", "8f", 0.1978, 0.5002, 0.7349], ["O", "8f", 0.0221, 0.3907, 0.9671], ["O", "8f", 0.1255, 0.0837, 0.689], ["O", "8f", 0.1917, 0.4243, 0.4439], ["O", "8f", 0.2209, 0.1578, 0.1229]], "relaxed_in": "r²SCAN", "starting_structure": "a calculated one from the Materials Project"}, "notes_on_the_results": {"notes": ["The electrons did not reach self-consistency."]}, "run_times": {"this_calculation": ["Our DFT code, r²SCAN finite-difference Γ-point phonons with their ground state, with its SCF unconverged (48 atoms, 48 k-points, spin-polarised): 17 min on 16 vCPUs (Intel Xeon).", "Our DFT code, r²SCAN single point with Berry-phase polarisation, with its SCF unconverged, 2 runs (48 atoms, 75 k-points, spin-polarised): 8.4 to 12 min each on 16 vCPUs.", "Together these used 10 vCPU-hours."]}}